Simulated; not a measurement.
{"material": "amorphous La₂O₃", "defect": "Y in place of La", "method": "These results are calculated by density functional theory, in the hybrid HSE06 unless a key names another functional. The film is modelled by 6 periodic cells, with no surface, which were chosen from 9 for a low energy and a wide gap. First the learned potential PET-MAD-S 1.6 quenched them from the melt at about 400 K/ps, with springs to keep hot anions from pairing. r²SCAN then aged each by keeping whichever of over 100 local disturbances lowered it, and r²SCAN+rVV10 relaxed it to zero stress. Plain r²SCAN then relaxed its atoms once more. Each site is a random La atom of a cell. The film only relaxes about the defect, and isn't melted or annealed with it, so an impurity that was there during growth may be bonded otherwise. Our plane-wave PAW DFT code relaxed each charge at fixed volume and spin, first in r²SCAN (500 eV) from distorted starts and from the neighbouring charges' structures, and then in HSE06 (450 eV) from the best of those, at Γ. Spin–orbit coupling and zero-point motion are left out. Charged cells have Kumagai and Oba's correction, and vertical levels that of Gake et al., both in our own code, with the film's dielectric constants from perturbation theory in r²SCAN, at Γ in one to three of its cells.", "known_error": "In our tests, mostly on vacancies, H and main-group guests in oxides and nitrides, a site's thermodynamic level in HSE06 moved by 0.05 eV in VASP at the same structures (root mean square), by 0.2 in a cell four times as large, and by 0.2 with 60% more starts, which moved a mean of six sites by 0.1. Most hardly moved, and a few by 1 eV or more. Those starts moved HSE06's vertical levels by 0.4 eV, and formation energies in both HSE06 and r²SCAN by 0.2, apart from two sites in Si₃N₄. Where we compared them, HSE06's gaps of such cells lay from about 1.5 eV under measured ones (SiO₂ and AlN) to about 1 over (Nb₂O₅), so whether a level near an edge is in a real film's gap isn't settled.", "check_against_measurements": "In HSE06, eleven vertical levels in amorphous oxides were 0.9 eV from measured absorption, photoemission and detrapping energies (root mean square), which misses our bar of 0.6, though an absorption also has the attraction that these leave out. The error in a change was 1.2 eV, against 2.1 for predicting none. HSE06's thermodynamic levels in two silicate glasses failed against redox potentials in melts: under 80% of pairs were in order, and changes were worse than predicting none. A melt compensates each charge and these cells don't, and the errors follow the defect's charge, by about 1 eV for each unit.", "definitions": "A level is the Fermi level at which two relaxed charges are equal in energy, whatever barrier lies between them. A vertical level keeps the atoms of its first charge, and has no attraction between electron and hole. Each method's edges are its own highest filled and lowest empty levels of the same cell with nothing added. They can be tail states, and they and the film's own traps can lie on the miscoordinated atoms that a fast quench leaves. U is the level at which a charge gains an electron less that at which it loses one. It is given only at sites where every carrier is on or beside the defect, and the spin on the Y changes in both steps with no bond between anions made or broken, so its mean needn't be the difference of the mean levels. A carrier counts as spread if under about half of it lies in a sphere of 15 atoms' volume. So small a cell can't hold a shallow, hydrogen-like state. A state with no unpaired electron is spin-restricted. Each method has its own state of each charge, which is the lowest that it found, except that one with a spread carrier has to be 0.7 eV lower to count, and one with a carrier trapped elsewhere 0.5 eV. Charges that weren't tried can be lower, as the film itself can trap further carriers. A bond is any contact within 0.45 Å of the covalent radii's sum that no third atom bridges at over 80°. Formation energies have the Fermi level at the method's own valence edge, and exchange atoms with hcp Y and double hcp La. They leave out what the glass itself gained, where undoing the defect shows a gain. If the Y held all the change, its formal valence would be the charge plus 3.", "charges_tried": ["+1", "0", "−1"], "sites": 6, "levels": [{"charges": "+1/0", "above_valence_edge_in_hse06_ev": {"mean": 0.65, "standard_deviation": 0.2, "sites": 6}, "below_conduction_edge_in_hse06_ev": {"mean": 4.11, "standard_deviation": 0.27, "sites": 6}, "above_valence_edge_by_site_in_hse06_ev": [0.54, 0.36, 0.56, 0.82, 0.72, 0.89], "above_valence_edge_where_all_carriers_are_on_or_beside_the_defect_in_hse06_ev": {"mean": 0.6, "standard_deviation": 0.18, "sites": 5}, "above_valence_edge_in_r2scan_ev": {"mean": 0.04, "standard_deviation": 0.2, "sites": 6}, "notes_on_hse06": ["At 5 of the 6 sites the spin changes on the atoms beside the Y, and hardly on the Y itself.", "At 1 of the 6 sites a carrier lies mainly on the film's atoms beyond the defect's first neighbours at charge +1, in a trap that the film has anyway or that the defect made."]}, {"charges": "0/−1", "above_valence_edge_in_hse06_ev": {"mean": 4.21, "standard_deviation": 0.14, "sites": 6}, "below_conduction_edge_in_hse06_ev": {"mean": 0.54, "standard_deviation": 0.17, "sites": 6}, "above_valence_edge_by_site_in_hse06_ev": [4.41, 4.0, 4.16, 4.17, 4.32, 4.22], "above_valence_edge_where_all_carriers_are_on_or_beside_the_defect_in_hse06_ev": {"mean": 4.31, "standard_deviation": 0.13, "sites": 2}, "above_valence_edge_in_r2scan_ev": {"mean": 3.45, "standard_deviation": 0.12, "sites": 6}, "notes_on_hse06": ["At 4 of the 6 sites a carrier lies mainly on the film's atoms beyond the defect's first neighbours at charge −1, in a trap that the film has anyway or that the defect made.", "At 1 of the 6 sites the spin changes on the atoms beside the Y, and hardly on the Y itself."]}], "vertical_levels": [{"from_charge": "+1", "to_charge": "0", "above_valence_edge_in_hse06_ev": {"mean": 2.38, "standard_deviation": 0.11, "sites": 5}, "below_conduction_edge_in_hse06_ev": {"mean": 2.4, "standard_deviation": 0.17, "sites": 5}, "above_valence_edge_by_site_in_hse06_ev": [2.37, 2.2, 2.4, 2.5, 2.44, null], "notes_on_hse06": ["At 1 of the 6 sites there is no value, as a carrier lay away from the defect, the orbital nearest the gap wasn't the defect's, the changed state wasn't found on it, or a calculation failed. The mean leaves such sites out."]}], "states_in_hse06": [{"charge": "+1", "sites_by_where_its_carriers_lie": {"on or beside the defect": 5, "some trapped elsewhere in the film": 1}, "sites_where_it_is_the_lowest_of_the_charges_tried_somewhere_in_the_gap": 6, "sites_by_unpaired_electrons": {"1": 6}, "sites_by_element_with_most_spin": {"O": 6}, "the_guests_spin_and_bonds_are_of": "the 5 of these sites with no carrier elsewhere", "spin_on_the_added_Y_where_the_state_has_unpaired_electrons": {"mean": -0.01, "standard_deviation": 0.0, "sites": 5}, "bonds_of_the_added_Y": {"O": {"mean_number": 6.4, "mean_length_angstrom": 2.34}}, "formation_energy_in_r2scan_ev": {"mean": -0.35, "standard_deviation": 0.36, "sites": 6}}, {"charge": "0", "sites_where_it_is_the_lowest_of_the_charges_tried_somewhere_in_the_gap": 6, "sites_by_unpaired_electrons": {"0": 6}, "bonds_of_the_added_Y": {"O": {"mean_number": 6.0, "mean_length_angstrom": 2.33}}, "formation_energy_in_r2scan_ev": {"mean": -0.32, "standard_deviation": 0.27, "sites": 6}}, {"charge": "−1", "sites_by_where_its_carriers_lie": {"some trapped elsewhere in the film": 4, "on or beside the defect": 2}, "sites_where_it_is_the_lowest_of_the_charges_tried_somewhere_in_the_gap": 6, "sites_by_unpaired_electrons": {"1": 6}, "sites_by_element_with_most_spin": {"La": 5, "Y": 1}, "the_guests_spin_and_bonds_are_of": "the 2 of these sites with no carrier elsewhere", "spin_on_the_added_Y_where_the_state_has_unpaired_electrons": {"mean": 0.18, "standard_deviation": 0.05, "sites": 2}, "bonds_of_the_added_Y": {"O": {"mean_number": 5.0, "mean_length_angstrom": 2.26}}, "formation_energy_in_r2scan_ev": {"mean": 3.13, "standard_deviation": 0.31, "sites": 6}}], "film": {"cells": 6, "atoms_in_a_cell": {"La": 42, "O": 63}, "atoms_of_all_its_cells_by_number_of_bonds_in_r2scan": {"La": {"5": 21, "6": 139, "7": 86, "8": 6}, "O": {"3": 15, "4": 277, "5": 82, "6": 4}}, "density_in_r2scan_rvv10_g_per_cm3": 6.2, "static_dielectric_constant_in_r2scan": 27.33, "electronic_dielectric_constant_in_r2scan": 4.31, "gap_in_hse06_ev": 4.76, "gap_in_r2scan_ev": 3.74, "cells_found_to_trap_one_hole_stably_with_nothing_added_in_hse06": "6 of 6", "level_of_that_hole_above_valence_edge_in_hse06_ev": {"mean": 0.87, "standard_deviation": 0.08, "sites": 6}, "cells_found_to_trap_one_electron_stably_with_nothing_added_in_hse06": "6 of 6", "level_of_that_electron_above_valence_edge_in_hse06_ev": {"mean": 4.09, "standard_deviation": 0.18, "sites": 6}}, "run_times": ["a batch of r²SCAN relaxations in our DFT code, 80 runs (105 atoms): 15 to 804 s each on 16 vCPUs (AMD EPYC).", "a batch of HSE06 relaxations in our DFT code, 36 runs (105 atoms): 43 to 1,829 s each on 16 vCPUs (AMD EPYC).", "a batch of HSE06 single points in our DFT code, 5 runs (105 atoms): 48 to 70 s each on 16 vCPUs (AMD EPYC)."]}